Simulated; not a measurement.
{"formula": "Ba4Ta2O9", "space_group": "P-3c1", "property": "band gap under pressure", "method": {"name": "r²SCAN, from cells of slightly less and more volume with the shape and atoms relaxed, at 0 K", "program": "dft", "known_error": "In our tests of r²SCAN on nine mostly stiff crystals without moments, the gap's dE/d ln V was on average 1.0 eV from the measured one and its dE/dP 7 meV per GPa, though a soft crystal's error per GPa can be many times that."}, "notes": ["The slopes leave out spin–orbit coupling, which can change them.", "The remaining notes are on the crystal's structure and ground state.", "In a wide-gap oxide of Ti, V, Nb, Ta, Mo or W, the gap in r²SCAN is typically 0 to 15% below the measured edge of absorption, by our tests."], "caution": "Some of these results are doubtful; see the notes after them.", "values": {"gap_slope_with_pressure_meV_per_GPa": 40.2, "gap_slope_with_log_volume_eV": -3.14, "least_direct_gap_slope_with_log_volume_eV": null, "hydrostatic_bulk_modulus_GPa": 78.0}, "structure": {"cell": {"a": 6.198, "c": 15.593}, "sites": [["Ba", "4d", "1/3", "2/3", 0.0323], ["Ba", "4d", "1/3", "2/3", 0.2931], ["Ta", "4c", 0, 0, 0.1512], ["O", "6f", 0.2351, 0, 0.25], ["O", "12g", 0.0426, 0.2967, 0.9038]], "relaxed_in": "r²SCAN", "starting_structure": "a calculated one from the Materials Project"}, "ground_state": {"method": "r²SCAN", "program": "dft", "energy_above_hull_meV_per_atom": 85, "band_gap_eV": 4.23, "band_gap_with_spin_orbit_eV": 4.23, "magnetic_order": "none"}, "notes_on_the_results": {"notes": ["With 2% less and more volume (steps of 0.02 in ln V), and the shape and atoms relaxed, the pressure changes by +1.65 and −1.47 GPa, which is a bulk modulus of 78.0 GPa. Each 1% of volume changes a by 0.21% and c by 0.59%.", "The r²SCAN gap changes by +64 meV when squeezed and by −62 meV when stretched, so dE/d ln V is −3.14 eV and dE/dP is 40.2 meV per GPa.", "The least direct gap changes by +21 meV when squeezed and by −69 meV when stretched. Those make no single slope. The squeezed side alone gives a dE/d ln V of −1.07 eV and the stretched side −3.45, and neither counts as a result.", "The remaining notes are on the crystal's structure and ground state.", "The crystal lies 85 meV per atom above another structure of this formula, one from the Materials Project in space group P6_3/m."]}, "run_times": {"this_property": ["r²SCAN relaxation in a fixed cell, 5 runs (30 atoms, 72 k-points): from 11 s (3 steps) to 19 s (5 steps) on 16 vCPUs, summing to 71 s.", "r²SCAN single point with band energies, 3 runs (30 atoms, 36 k-points, bands at 21 k-points): 7 to 14 s each on 16 vCPUs, summing to 28 s.", "Together these used 26 vCPU-minutes."]}}